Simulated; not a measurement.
{"material": "amorphous Ge₁₆Ag₁₂Te₇₂", "family": "selector and phase-change alloys", "design": {"base": "Te", "second": "Ag", "second_percent": 12, "third": "Ge", "third_percent": 16, "fourth": null, "fourth_percent": 0}, "nominal_atomic_percent": {"Ag": 12.0, "Ge": 16.0, "Te": 72.0}, "method": "One cell of this glass, which learned potentials quenched from the melt and DFT then relaxed. One cell's values scatter about the glass's. The melts were cooled under a load, which was chosen to bring six trial glasses near their measured densities. So fast a quench leaves more disorder than a real glass has, and the composition may really crystallise or unmix. VASP then calculated the cells in r²SCAN+rVV10 at one k-point, without spin. A cell counts as relaxed if no force is over 0.15 eV/Å. A learned potential proposes how the ions follow a strain or a field, and directions in which it slides are pinned. That can leave one cell's modulus a fifth too high. The moduli are Voigt's averages, an upper bound. Neighbours are counted within 0.4 Å of the sum of their covalent radii but not across four-membered rings, and their means are over the atoms. The mean bond length averages each kind of bond's median. The formation energy is from the elements' crystals and molecules, whose runs had their own cutoff and k-meshes, with no correction. The electrons' responses are plain r²SCAN's. The spectrum is of independent electrons on a finer mesh, with the empty bands raised by HSE06's shift. Tauc's line is fitted where α is 100,000 to 400,000 per cm. The index is at 1550 nm, from that spectrum alone. The index leaves out the defects' absorption, below the Tauc gap or under 0.25 eV in r²SCAN. A nearly gapless cell's index can be a fifth from the others'.", "check_against_measurements": {"summary": "Against measurements on chalcogenide films and glasses, this method's mean error, and its root-mean-square error in a change, were: density 3% low and 4% (32 cases, and 1 with no value); Young's modulus 14% low and 20% (32 cases); index 7% high and 11% (18 cases); dielectric constant κ 4% high and 24% (8 cases, and 2 with no value); Tauc gap 22% low and 29% (27 cases). Over amorphous materials of all sorts, they were 1% high and 2% for 50 bond lengths, and 1% high and 13% for 53 coordination numbers. Between like materials the Tauc gap did no better than predicting no change. There were too few cases to judge dielectric constant κ. No formation energy or thermal conductivity was compared.", "properties": {"density": {"bar": "met", "least_change_taken_as_resolved": "10%"}, "Young's modulus": {"bar": "missed, with an error in a change of 20%, against a bar of 13% and 44% for predicting no change", "least_change_taken_as_resolved": "22%"}, "refractive index": {"bar": "missed, with an error in a change of 11%, against a bar of 3.5% and 22% for predicting no change", "least_change_taken_as_resolved": "13%"}, "mean bond length": {"bar": "missed, with an error in a change of 2.7% among films, against a bar of 2% and 22% for predicting no change", "least_change_taken_as_resolved": "4%"}, "mean coordination number": {"bar": "missed, with an error in a change of 13% (15% among films), against a bar of 10% and 69% for predicting no change", "least_change_taken_as_resolved": "17%"}}, "failed": {"Tauc gap, between like materials": "an error in a change of 29%, against a bar of 9% and 24% for predicting no change"}}, "atoms_in_the_cell": {"Ag": 12, "Ge": 16, "Te": 72}, "density_g_per_cm3": 5.944, "youngs_modulus_gpa": 25.773, "mean_coordination": 3.16, "mean_bond_length_angstrom": 2.78, "formation_energy_ev_per_atom": 0.056, "refractive_index": 4.807, "bulk_modulus_gpa": 20.212, "shear_modulus_gpa": 10.009, "hse06_gap_between_levels_at_gamma_ev": 0.39, "failures": ["It gave no response to a field. Its gap in r²SCAN is under 0.25 eV, which is too narrow for a finite field."], "structure_from_the_learned_potential": {"cubic_cell_side_angstrom": 14.64, "positions_angstrom": {"Ag": [[11.835, 4.356, 3.73], [12.866, 8.348, 3.813], [0.895, 8.01, 9.784], [8.461, 9.264, 5.245], [8.846, 10.338, 12.027], [8.264, 2.036, 3.841], [0.309, 13.043, 7.975], [12.187, 12.897, 0.726], [9.956, 12.94, 11.514], [9.656, 4.692, 13.982], [13.198, 9.466, 8.772], [11.137, 10.214, 0.095]], "Ge": [[13.156, 2.234, 0.64], [4.668, 6.302, 5.254], [10.276, 14.536, 9.503], [0.926, 9.584, 1.088], [1.139, 6.435, 13.646], [8.466, 13.158, 1.253], [4.071, 10.439, 6.844], [12.187, 5.889, 7.627], [7.157, 10.911, 8.471], [7.688, 7.491, 14.539], [5.224, 14.474, 13.511], [6.374, 3.661, 12.668], [8.704, 3.136, 8.139], [12.137, 11.992, 5.858], [11.487, 14.238, 2.903], [3.37, 3.336, 6.813]], "Te": [[4.603, 2.982, 2.917], [10.857, 10.391, 4.282], [7.772, 7.295, 3.111], [6.941, 4.665, 4.462], [12.974, 8.075, 11.276], [12.244, 3.856, 13.459], [8.825, 10.589, 1.674], [4.984, 7.986, 3.074], [10.032, 2.297, 6.054], [13.98, 3.362, 5.093], [5.832, 13.504, 1.284], [2.739, 10.039, 9.776], [5.687, 8.764, 8.424], [1.692, 6.506, 7.541], [8.379, 4.75, 11.344], [14.291, 2.757, 11.413], [9.227, 14.419, 7.044], [4.611, 7.953, 14.503], [7.094, 1.165, 12.235], [0.826, 5.577, 11.233], [0.383, 11.359, 10.318], [6.48, 1.933, 8.608], [3.258, 1.554, 13.866], [8.947, 13.884, 3.718], [2.62, 1.088, 1.928], [4.59, 12.25, 12.177], [7.322, 12.309, 10.625], [4.164, 4.54, 11.504], [11.275, 11.481, 8.345], [11.053, 6.527, 9.908], [3.341, 12.948, 4.928], [1.331, 2.694, 9.061], [3.723, 1.942, 10.519], [12.835, 0.062, 8.777], [10.526, 7.368, 14.562], [1.12, 8.976, 13.218], [7.078, 10.174, 14.187], [11.041, 2.147, 2.155], [3.282, 5.543, 0.198], [13.623, 7.759, 6.603], [1.499, 13.969, 10.79], [2.645, 8.347, 5.662], [14.231, 0.001, 14.624], [9.29, 9.512, 7.968], [13.308, 10.642, 1.882], [5.712, 2.199, 5.895], [11.584, 10.585, 12.068], [4.449, 5.508, 8.051], [6.493, 12.573, 6.601], [0.653, 3.496, 1.583], [12.755, 14.476, 5.234], [10.797, 6.715, 2.662], [5.951, 10.417, 4.728], [13.823, 5.93, 0.726], [10.271, 2.535, 10.138], [3.038, 11.152, 1.401], [4.962, 8.284, 11.653], [7.084, 4.545, 0.446], [0.748, 7.466, 2.676], [2.174, 12.437, 13.718], [8.311, 5.708, 8.003], [2.366, 14.623, 6.93], [10.042, 14.068, 14.042], [6.926, 1.866, 1.387], [3.822, 13.538, 9.185], [0.97, 11.995, 3.764], [13.222, 0.039, 11.673], [13.181, 3.443, 7.714], [14.57, 10.998, 6.161], [10.2, 5.795, 5.908], [2.691, 4.632, 4.506], [7.713, 7.569, 11.713]]}}, "structure_relaxed_by_dft": {"cubic_cell_side_angstrom": 14.817, "positions_angstrom": {"Ag": [[11.867, 4.402, 3.791], [12.9, 8.748, 3.587], [1.09, 7.995, 9.811], [8.567, 9.501, 5.318], [9.144, 10.216, 11.973], [8.309, 2.025, 4.039], [0.077, 13.141, 8.163], [12.13, 13.154, 0.596], [10.057, 12.929, 11.801], [9.898, 4.667, 14.35], [13.503, 9.456, 8.849], [11.522, 10.343, 0.03]], "Ge": [[13.308, 2.292, 0.714], [4.585, 6.383, 5.254], [10.409, 14.335, 9.608], [0.876, 9.856, 1.088], [1.138, 6.625, 13.876], [8.493, 13.386, 1.242], [4.175, 10.593, 6.932], [12.297, 5.92, 7.567], [7.282, 10.996, 8.595], [7.83, 7.635, 14.734], [5.227, 14.73, 13.777], [6.53, 3.74, 12.741], [8.779, 2.899, 8.318], [12.365, 12.112, 5.913], [11.561, 14.386, 2.91], [3.315, 3.357, 6.774]], "Te": [[4.559, 3.128, 2.848], [10.937, 10.658, 4.272], [7.883, 7.442, 3.232], [6.928, 4.849, 4.538], [13.268, 8.005, 11.304], [12.436, 3.957, 13.702], [9.09, 10.836, 1.516], [5.117, 8.111, 3.236], [10.154, 2.155, 6.232], [14.166, 3.521, 5.033], [5.864, 13.793, 1.409], [2.78, 10.152, 9.807], [5.846, 8.823, 8.495], [1.462, 6.56, 7.439], [8.619, 4.768, 11.472], [14.474, 2.797, 11.554], [9.374, 14.397, 7.133], [4.67, 8.123, 14.6], [7.109, 1.179, 12.398], [0.881, 5.723, 11.451], [0.403, 11.399, 10.455], [6.383, 1.925, 8.447], [3.156, 1.54, 14.011], [9.008, 14.051, 3.75], [2.604, 1.194, 1.988], [4.628, 12.461, 12.462], [7.468, 12.262, 10.818], [4.383, 4.636, 11.503], [11.52, 11.469, 8.415], [11.293, 6.501, 9.95], [3.463, 13.12, 5.216], [1.568, 2.635, 9.434], [3.924, 1.907, 10.861], [12.924, 0.124, 8.916], [10.665, 7.582, 14.79], [1.057, 9.171, 13.413], [7.37, 10.29, 14.239], [11.157, 2.179, 2.218], [3.31, 5.755, 0.245], [13.659, 7.863, 6.545], [1.416, 14.082, 10.967], [2.592, 8.519, 5.773], [14.308, 0.028, 0.022], [9.437, 9.616, 8.03], [13.469, 11.059, 1.896], [5.693, 2.28, 5.714], [11.837, 10.625, 12.132], [4.35, 5.611, 7.898], [6.446, 12.705, 6.787], [0.643, 3.601, 1.586], [12.922, 14.583, 5.196], [10.947, 6.837, 2.704], [6.034, 10.661, 4.807], [13.938, 6.029, 0.722], [10.123, 2.186, 10.43], [3.022, 11.386, 1.414], [5.142, 8.397, 11.821], [7.285, 4.589, 0.368], [0.576, 7.742, 2.687], [2.182, 12.667, 13.866], [8.598, 5.5, 8.338], [2.327, 14.706, 7.25], [9.985, 14.359, 14.142], [7.062, 2.003, 1.492], [3.824, 13.684, 9.535], [1.194, 12.067, 3.928], [13.306, 0.132, 11.774], [13.563, 3.641, 7.734], [14.789, 11.122, 6.259], [10.25, 5.612, 5.941], [2.621, 4.723, 4.472], [7.914, 7.596, 11.896]]}}, "run_times": ["melt and quench on the learned potential PET-MAD-S 1.6 (with VASP's single points, to correct its pressure), 6 runs (100 atoms): 4,481 to 6,094 s each on 4 vCPUs (AMD EPYC).", "r²SCAN+rVV10 relaxation in VASP, 6 runs (100 atoms): 717 to 4,067 s each on 16 vCPUs (AMD EPYC, Intel Xeon).", "a step, with no result, 4 runs: 78 to 155 s each on 16 vCPUs (AMD EPYC, Intel Xeon).", "r²SCAN+rVV10 elastic constants in VASP, 5 runs (100 atoms): 783 to 2,029 s each on 16 vCPUs (AMD EPYC, Intel Xeon).", "HSE06 levels in VASP, 4 runs (100 atoms): 336 to 352 s each on 16 vCPUs (AMD EPYC).", "r²SCAN optical spectrum in VASP, 4 runs (100 atoms): 745 to 1,123 s each on 16 vCPUs (AMD EPYC).", "r²SCAN+rVV10 elastic constants in VASP, with no result: 200 s on 16 vCPUs (Intel Xeon)."]}